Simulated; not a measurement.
{"reaction": "SiF3I → SiF2I + F", "what": "Loss of F from trifluoroiodosilane as a radical, in the gas", "about": "Each species is calculated as one uncharged molecule in vacuum, in its lowest form found, whatever its form in a real solid, liquid or vapour. Molecules are chosen to fill series, and some have never been made.", "series": ["Loss of X from SiIX3 as a radical, in the gas", "Loss of F from SiF3Z as a radical, in the gas"], "method": {"program": "The DFT code, in Gaussian basis sets, with all electrons and scalar relativity (X2C).", "structures": "Shapes, conformers and spins were searched with the learned potential OrbMol-v2. The lowest few of each spin were then relaxed in PBE0-D3(BJ), which also gave the harmonic vibrations. That used x2c-TZVPPall on C and H, and the energies' basis on other atoms.", "energies": "Single points on those structures, each with a search for lower electronic states, in x2c-TZVPPall (quadruple zeta from K on) with added diffuse functions, and with no counterpoise correction. Open shells are unrestricted, and so is a singlet where that lowers it. Each species has the spin that is lowest in ωB97M-V, which is the main method. ωB97M(2) is a double hybrid.", "CCSD(T)": "On restricted Hartree–Fock orbitals, in x2c-TZVPPall, plus MP2's change on going to x2c-QZVPPall with added diffuse functions. Hf to Hg instead have cc-pwCVTZ-PP and cc-pwCVQZ-PP, with core potentials. The valence is correlated, with any shells just under it, and the rest is frozen. It isn't extrapolated to a complete basis.", "thermal_terms": "An ideal gas at 1 bar, of rigid rotors with PBE0-D3(BJ)'s unscaled harmonic vibrations. The entropy of modes under about 100 cm⁻¹ is damped by Grimme's formula. Only one conformer counts, so entropies and free energies of floppy molecules are rough. All the methods share these terms, and the spin–orbit shift.", "charges_and_bond_orders": "Intrinsic charges and spin populations come from the DFT code's own form of intrinsic atomic orbitals, and bond orders are Wiberg–Mayer indices in similar orbitals.", "spin_orbit_coupling": "Its shift is that of self-consistent two-component PBE0, in a triple-zeta basis with spin–orbit core potentials on heavy atoms. A light degenerate radical has its first-order lowering instead, and a free F, Cl or Br atom has its hydride's shift plus that lowering (an atom's from the DFT code's built-in PBE atom)."}, "check_against_measurements": "On 36 measured main-group bond enthalpies (nearly all to H, halogens or alkyls, and none of them to Ga or In), ωB97M-V is off by a mean of 10 kJ/mol (3.1%), and passes the marks that were set beforehand. Its changes between like molecules are 18% off, and 40 of the 40 clear ones have the right sign. The other methods' mean errors are PBE0-D3(BJ) 4.7% on 39, r²SCAN-D4 5.4% on 39, ωB97M(2) 3.3%, CCSD(T) 3.3% on 38. Cases that the two ωB97M functionals were probably fitted to don't count for those.", "check_of_the_search": "Of 139 random reactions that were searched again, with 2.5 times the effort and other random starts, 0 of 263 species and 2 of 32 saddles came out over 4 kJ/mol lower. The largest fall in a barrier was 41 kJ/mol (13%). The reaction enthalpies moved by a mean of 0.1 kJ/mol (0.04%). That leaves out 1 whose repeat hadn't ended.", "products_less_reactants": {"enthalpy_at_298_K_kJ_per_mol": {"ωB97M-V": 653.3, "PBE0-D3(BJ)": 626.1, "r²SCAN-D4": 636.2, "ωB97M(2)": 651.5, "CCSD(T)": 658.8}, "agreement": "The 5 values agree on its sign. They span 33 kJ/mol, or 5% of ωB97M-V's.", "its_parts_kJ_per_mol": {"ωB97M-V electronic energy": 661.6, "spin–orbit shift": -2.5, "PBE0-D3(BJ) zero-point energy": -10.1, "heating to 298 K": 4.3}, "PBE0-D3(BJ)_entropy_at_298_K_J_per_mol_K": 156, "ωB97M-V_Gibbs_energy_at_1_bar_kJ_per_mol": {"298 K": 607, "500 K": 575, "700 K": 543}, "D3(BJ)_dispersion's_part_of_PBE0's_value_kJ_per_mol": 1.6}, "the_broken_bond_in_PBE0-D3(BJ)": {"ligand": "F", "distances_Å": {"Si–F": 1.57}, "bond_order": 0.68, "relaxed_force_constant_N_per_m": 593, "ligand's_intrinsic_charge_e": -0.54, "ligand's_Bader_charge_e": -0.84, "electronic_energy_to_part_the_unrelaxed_fragments_kJ_per_mol": 637, "their_relaxation_afterwards_kJ_per_mol": {"the rest": -4, "the ligand": 0}}, "ceilings_on_the_rate": {"method": "A rough ceiling, as no path was searched: the equilibrium constant, times the rate at which the two products would rejoin if every collision of hard spheres 5 Å across did so, and at most kT/h. A barrier to rejoining, a change of spin or the need to line up makes the real rate lower, perhaps by powers of ten. It's the forward rate alone, in the high-pressure limit, so a small molecule at a reactor's pressure can be far slower, and a surface far faster. The rates aren't checked against measurements, and an error of 10 kJ/mol changes one 8-fold at 300 °C. The methods share their entropies, whose error can be tenfold too, and isn't in the spread.", "200 °C": {"log10_of_the_rate_per_s": {"ωB97M-V": -54.0, "PBE0-D3(BJ)": -51.0, "r²SCAN-D4": -52.1, "ωB97M(2)": -53.8, "CCSD(T)": -54.6}, "spread_across_methods_in_powers_of_ten": 3.6, "in_ωB97M-V": {"set_by": "the products' parting", "ΔH_kJ_per_mol": 654, "log10_of_the_prefactor_of_exp(−ΔH/RT)_per_s": 18.3}}, "300 °C": {"log10_of_the_rate_per_s": {"ωB97M-V": -41.4, "PBE0-D3(BJ)": -38.9, "r²SCAN-D4": -39.9, "ωB97M(2)": -41.2, "CCSD(T)": -41.9}, "spread_across_methods_in_powers_of_ten": 3.0, "in_ωB97M-V": {"set_by": "the products' parting", "ΔH_kJ_per_mol": 654, "log10_of_the_prefactor_of_exp(−ΔH/RT)_per_s": 18.2}}, "400 °C": {"log10_of_the_rate_per_s": {"ωB97M-V": -32.6, "PBE0-D3(BJ)": -30.5, "r²SCAN-D4": -31.3, "ωB97M(2)": -32.4, "CCSD(T)": -33.0}, "spread_across_methods_in_powers_of_ten": 2.5, "in_ωB97M-V": {"set_by": "the products' parting", "ΔH_kJ_per_mol": 655, "log10_of_the_prefactor_of_exp(−ΔH/RT)_per_s": 18.2}}}, "species": [{"species": "SiF3I", "name": "trifluoroiodosilane", "formula": "F3ISi", "spin": "singlet", "starts_relaxed": {"by the learned potential": 16, "by DFT, until clearly higher": 3}, "in_PBE0-D3(BJ)": {"bonds_to_the_centre": [{"ligand": "F", "count": 3, "distances_Å": {"Si–F": 1.57}, "bond_order": 0.68, "relaxed_force_constant_N_per_m": 593, "ligand's_intrinsic_charge_e": -0.54}, {"ligand": "I", "count": 1, "distances_Å": {"Si–I": 2.384}, "bond_order": 1.05, "relaxed_force_constant_N_per_m": 224, "ligand's_intrinsic_charge_e": -0.13}], "angles_degrees": {"F–Si–F": [108], "F–Si–I": [111]}, "centre's_charge_e": {"intrinsic": 1.75, "Bader": 3.12}, "dipole_moment_D": 1.23, "highest_filled_level_eV": -8.63, "orbital_gap_eV": 7.66, "zero_point_energy_kJ_per_mol": 27.1, "entropy_at_298_K_J_per_mol_K": 329, "strongest_harmonic_infrared_bands_[cm⁻¹,km/mol]": [[242, 6], [319, 28], [472, 159], [851, 245], [990, 308]], "atoms_Å": "Si 0.000 0.000 0.000; F -0.254 -1.121 -1.070; F -1.386 0.634 0.377; F 0.588 -0.681 1.286; I 1.491 1.658 -0.842"}}, {"species": "SiF2I", "name": "difluoroiodosilicon", "formula": "F2ISi", "spin": "doublet", "⟨S²⟩_in_ωB97M-V": 0.753, "starts_relaxed": {"by the learned potential": 16, "by DFT, until clearly higher": 3}, "in_PBE0-D3(BJ)": {"bonds_to_the_centre": [{"ligand": "F", "count": 2, "distances_Å": {"Si–F": 1.588}, "bond_order": 0.71, "relaxed_force_constant_N_per_m": 530, "ligand's_intrinsic_charge_e": -0.54}, {"ligand": "I", "count": 1, "distances_Å": {"Si–I": 2.439}, "bond_order": 1.09, "relaxed_force_constant_N_per_m": 170, "ligand's_intrinsic_charge_e": -0.12}], "angles_degrees": {"F–Si–F": [106], "F–Si–I": [110]}, "centre's_charge_e": {"intrinsic": 1.2, "Bader": 2.2}, "centre's_intrinsic_spin_population": 0.72, "dipole_moment_D": 1.03, "highest_filled_level_eV": -7.21, "orbital_gap_eV": 3.62, "zero_point_energy_kJ_per_mol": 17.0, "entropy_at_298_K_J_per_mol_K": 326, "strongest_harmonic_infrared_bands_[cm⁻¹,km/mol]": [[190, 2], [325, 18], [389, 78], [857, 187], [926, 136]], "atoms_Å": "Si 0.000 0.000 0.000; F 1.292 0.819 0.427; F -0.743 0.888 -1.087; I 0.661 -2.130 -0.986"}}, {"species": "F", "name": "fluorine atom", "formula": "F", "smiles": "[F]", "spin": "doublet", "⟨S²⟩_in_ωB97M-V": 0.752}], "run_times": ["search over shapes, conformers and spins, with the learned potential OrbMol-v2, 2 runs (4 to 5 atoms): 14 to 15 s each on 4 vCPUs (AMD EPYC).", "PBE0-D3(BJ) relaxations and vibrations, in the DFT code, 3 runs (1 to 5 atoms): 4 to 214 s each on 4 vCPUs (AMD EPYC).", "single points in four functionals, with PBE0's charges and bond orders, in the DFT code, 3 runs (1 to 5 atoms): 3 to 62 s each on 4 vCPUs (AMD EPYC).", "PBE0 single points without and with spin–orbit coupling, in the DFT code, 3 runs (2 to 5 atoms): 3 to 22 s each on 4 vCPUs (AMD EPYC).", "CCSD(T) in a triple-zeta basis, and MP2 in a quadruple-zeta one, in the DFT code, 2 runs (4 to 5 atoms): 29 to 45 s each on 8 vCPUs (AMD EPYC).", "CCSD(T) in a triple-zeta basis, and MP2 in a quadruple-zeta one, in the DFT code (1 atoms): 4 s on 4 vCPUs (AMD EPYC).", "PBE0-D3(BJ) single points of the two unrelaxed fragments, in the DFT code (4 atoms): 7 s on 4 vCPUs (AMD EPYC)."]}